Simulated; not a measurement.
{"formula": "V5Cr4Zn", "space_group": "P4/mmm", "property": "magnetic moments under pressure", "method": {"name": "r²SCAN, from cells of slightly less and more volume with the shape and atoms relaxed, at 0 K", "program": "dft", "known_error": "In our tests of r²SCAN on three strongly magnetic metals, the net moment's fall with pressure was within 12% of the measured one in two of them, but three times too small in YFe₂, and in 29 crystals whose d ln m/d ln V was 1 or more, another meta-GGA found no magnetic order in half, and typically differed by a factor of two in the rest."}, "notes": ["r²SCAN can give V, Cr or Mn moments that are too large, or that the real metal lacks, and may then make it far too soft. In one test, on ten metals in which a third or more of the atoms were of those elements and had at least 1 μB, three bulk moduli were 24 to 43% below the measured ones, and the rest within 18%.", "The remaining notes are on the crystal's structure and ground state.", "r²SCAN puts the magnetic metals Cr, Fe and Co too low in energy beside many of their compounds, so one that has been made can seem unstable, most of all where that element is among its competing phases.", "r²SCAN can give a metal moments that are too large, or that the real one lacks, and can choose the wrong order."], "structure": {"cell": {"a": 2.971, "c": 14.677}, "sites": [["V", "1a", 0, 0, 0], ["V", "2g", 0, 0, 0.1994], ["V", "2g", 0, 0, 0.3916], ["Cr", "2h", 0.5, 0.5, 0.0996], ["Cr", "2h", 0.5, 0.5, 0.2999], ["Zn", "1d", 0.5, 0.5, 0.5]], "relaxed_in": "r²SCAN", "starting_structure": "a calculated one from the Alexandria database"}, "values": {"log_moment_slope_with_log_volume": 4.8, "hydrostatic_bulk_modulus_GPa": 126}, "ground_state": {"method": "r²SCAN", "program": "dft", "energy_above_hull_meV_per_atom": 43, "magnetic_order": "antiferromagnetic"}, "notes_on_the_results": {"notes": ["With 2% less and more volume (steps of 0.02 in ln V), and the shape and atoms relaxed, in the same magnetic order, the pressure changes by +2.63 and −2.42 GPa, which is a bulk modulus of 126 GPa. Each 1% of volume changes a by 0.34% and c by 0.32%.", "The integral of the spin density's size, which is 1.29 μB per atom, changes by −10.10% when squeezed and by +9.11% when stretched, so d ln m/d ln V is 4.80."]}, "run_times": {"this_property": ["r²SCAN relaxation in a fixed cell, 5 runs (20 atoms, 338 k-points, spin-polarised): from 21 s (1 step) to 69 s (4 steps) on 16 vCPUs, summing to 3.9 min."]}}